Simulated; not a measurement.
{"formula": "HfTiFe2", "space_group": "P4/mmm", "property": "Bader charges", "method": {"name": "r²SCAN, with Bader's analysis of the density", "program": "our DFT code", "known_error": "In our tests on over 100 crystals, our DFT code's and VASP's mean charges of an element differed by 0.01 e in the median, and by about 0.3 e at most, in perchlorates, where our DFT code's match a calculation with all the electrons."}, "notes": ["A Bader charge is not an oxidation state: in a salt it's usually smaller, and in an alloy it also counts how the atoms share the space.", "Our own script averages the atoms' charges, and gives any maximum of the density on a bond between two like atoms of a non-metal or metalloid to those atoms.", "Electrons between the atoms, as in an electride, count as an atom's unless the density has a maximum there.", "The values leave out spin–orbit coupling.", "The remaining notes are on the crystal's structure and ground state.", "r²SCAN puts the magnetic metals Cr, Fe and Co too low in energy beside many of their compounds, so one that has been made can seem unstable, most of all where that element is among its competing phases."], "structure": {"cell": {"a": 3.034, "c": 6.071}, "sites": [["Hf", "1a", 0, 0, 0], ["Ti", "1b", 0, 0, 0.5], ["Fe", "2h", 0.5, 0.5, 0.2634]], "relaxed_in": "r²SCAN", "starting_structure": "a calculated one from the Alexandria database"}, "values": {"mean_charges_e": {"Hf": 1.3, "Ti": 1.33, "Fe": -1.31}, "mean_basin_volumes_Å3": {"Hf": 13.2, "Ti": 9.7, "Fe": 16.5}}, "ground_state": {"method": "r²SCAN", "program": "our DFT code", "energy_above_hull_meV_per_atom": 69, "magnetic_order": "none"}, "run_times": {"this_property": ["Our DFT code, r²SCAN single point with Bader charges (4 atoms, 3,872 k-points): 38 s on 4 vCPUs (Intel Xeon)."]}}